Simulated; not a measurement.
{"formula": "MgHfRh2", "space_group": "Fm-3m", "property": "Raman spectrum", "method": {"name": "harmonic modes at Γ, from force constants by perturbation theory in r²SCAN", "program": "The DFT code, with our own scripts for the modes and their symmetries", "known_error": "In our tests on 8 metals, half of 23 measured Raman lines were met within 2.1%, but three were 13 to 15% off."}, "notes": ["The lines' areas aren't calculated.", "The k-points can move a metal's low modes far: in our tests a denser mesh raised one by half in one metal, and made a large imaginary one real in another.", "The values leave out spin–orbit coupling."], "caution": "Some of these results are doubtful; see the notes after them.", "structure": {"cell": {"a": 6.329}, "sites": [["Mg", "4a", 0, 0, 0], ["Hf", "4b", 0.5, 0.5, 0.5], ["Rh", "8c", 0.25, 0.25, 0.25]], "relaxed_in": "r²SCAN", "starting_structure": "a calculated one from the Open Quantum Materials Database"}, "values": {"lines_allowed_by_symmetry": 1, "strongest_line_cm-1": 182, "strongest_line_percent_of_area": null, "strongest_line_efficiency_1e-9_per_cm_per_sr": null, "total_efficiency_1e-9_per_cm_per_sr": null, "lines": [{"frequency_cm-1": 182, "symmetry": "T2g", "kinetic_energy_and_motion": "Rh 100%"}], "optical_modes_by_where_symmetry_allows_them": {"Raman": "T2g", "infrared": "2T1u"}}, "ground_state": {"method": "r²SCAN", "program": "dft", "energy_above_hull_meV_per_atom": 0, "magnetic_order": "none"}, "notes_on_the_results": {"notes": ["In r²SCAN the crystal has no gap, so any laser would be in resonance.", "A separate calculation of its harmonic spectrum, by frozen waves, found no imaginary mode at its own wavevectors."]}, "run_times": {"this_property": ["r²SCAN DFPT Γ-point phonons with their ground state (4 atoms, 15×15×15 k-mesh): 98 s on 16 vCPUs (AMD EPYC)."]}}